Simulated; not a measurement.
{"formula": "SrNi4O8", "space_group": "R-3m", "property": "shifts of the vibrations at Γ with pressure", "method": {"name": "harmonic modes at Γ, from force constants by displacements in r²SCAN+U, in cells with 2% less and more volume, with the shape and atoms relaxed, in the same magnetic order", "program": "The DFT code, with our own scripts for the modes and their slopes", "known_error": "We haven't tested a magnet's slopes against measurement, but in 14 insulators without moments, half of 62 measured slopes, all under 10 cm⁻¹ per GPa, were met within 0.4."}, "notes": ["A Grüneisen parameter is −d ln ν/d ln V, and a slope is that times the frequency over the bulk modulus, both at zero pressure and 0 K.", "In our tests, two codes' Grüneisen parameters differed by up to 0.15 for lines above 170 cm⁻¹, and mostly by up to 0.4 for those from 90 to 150, and none under 90 was compared. For a line near 90 cm⁻¹ that pressure softens fast, they were −5.9 and −4.4.", "Polar modes are taken at their transverse frequencies.", "The magnetic order lowers the symmetry, and so splits some lines. Their means are given.", "The remaining notes are on the crystal's structure and ground state.", "In our tests on oxides of divalent Mn or Ni, the gap in r²SCAN with a U was mostly too narrow, by up to 1.8 eV.", "r²SCAN+U can choose the wrong magnetic order, or give one to a crystal that really has none."], "caution": "The crystal's structure or ground state is in some doubt; see the notes after the results.", "values": {"highest_mode_slope_cm-1_per_GPa": 2.7, "highest_mode_gruneisen_parameter": 0.4, "least_gruneisen_parameter_of_modes_from_50_cm-1": -0.09, "modes": [{"frequency_cm-1": 93, "symmetry": "Eu", "allowed_in": "infrared", "gruneisen_parameter": 1.3, "slope_cm-1_per_GPa": 1.3, "kinetic_energy_and_motion": "Sr 78%"}, {"frequency_cm-1": 188, "symmetry": "A2u", "allowed_in": "infrared", "gruneisen_parameter": 0.64, "slope_cm-1_per_GPa": 1.2, "kinetic_energy_and_motion": "Ni 68%, Sr 19%"}, {"frequency_cm-1": 197, "symmetry": "A2u", "allowed_in": "infrared", "gruneisen_parameter": 2.93, "slope_cm-1_per_GPa": 6.0, "kinetic_energy_and_motion": "Sr 60%, Ni 38%"}, {"frequency_cm-1": 254, "symmetry": "Eu", "allowed_in": "infrared", "gruneisen_parameter": 0.64, "slope_cm-1_per_GPa": 1.7, "kinetic_energy_and_motion": "Ni 81%, O 18%"}, {"frequency_cm-1": 262, "symmetry": "A1u", "allowed_in": "neither Raman nor infrared", "gruneisen_parameter": -0.09, "slope_cm-1_per_GPa": -0.2, "kinetic_energy_and_motion": "Ni 66%, O 34%"}, {"frequency_cm-1": 276, "symmetry": "Eu", "allowed_in": "infrared", "gruneisen_parameter": 0.23, "slope_cm-1_per_GPa": 0.7, "kinetic_energy_and_motion": "Ni 74%, O 26%"}, {"frequency_cm-1": 393, "symmetry": "Eu", "allowed_in": "infrared", "gruneisen_parameter": 0.33, "slope_cm-1_per_GPa": 1.4, "kinetic_energy_and_motion": "Ni 83%, O 17%"}, {"frequency_cm-1": 423, "symmetry": "Eg", "allowed_in": "Raman", "gruneisen_parameter": 1.85, "slope_cm-1_per_GPa": 8.1, "kinetic_energy_and_motion": "O 100%"}, {"frequency_cm-1": 434, "symmetry": "A2u", "allowed_in": "infrared", "gruneisen_parameter": 0.75, "slope_cm-1_per_GPa": 3.4, "kinetic_energy_and_motion": "Ni 70%, O 29%"}, {"frequency_cm-1": 442, "symmetry": "A1g", "allowed_in": "Raman", "gruneisen_parameter": 0.56, "slope_cm-1_per_GPa": 2.5, "kinetic_energy_and_motion": "O 100%"}, {"frequency_cm-1": 457, "symmetry": "Eg", "allowed_in": "Raman", "gruneisen_parameter": 0.58, "slope_cm-1_per_GPa": 2.7, "kinetic_energy_and_motion": "O 100%"}, {"frequency_cm-1": 485, "symmetry": "A2g", "allowed_in": "neither Raman nor infrared", "gruneisen_parameter": 0.61, "slope_cm-1_per_GPa": 3.1, "kinetic_energy_and_motion": "O 100%; stretches Ni–O"}, {"frequency_cm-1": 502, "symmetry": "Eg", "allowed_in": "Raman", "gruneisen_parameter": 0.45, "slope_cm-1_per_GPa": 2.3, "kinetic_energy_and_motion": "O 100%; stretches Ni–O"}, {"frequency_cm-1": 522, "symmetry": "Eu", "allowed_in": "infrared", "gruneisen_parameter": 0.64, "slope_cm-1_per_GPa": 3.5, "kinetic_energy_and_motion": "O 80%, Ni 20%; stretches Ni–O"}, {"frequency_cm-1": 534, "symmetry": "A1u", "allowed_in": "neither Raman nor infrared", "gruneisen_parameter": 0.75, "slope_cm-1_per_GPa": 4.2, "kinetic_energy_and_motion": "O 66%, Ni 34%; stretches Ni–O"}, {"frequency_cm-1": 535, "symmetry": "Eu", "allowed_in": "infrared", "gruneisen_parameter": 0.73, "slope_cm-1_per_GPa": 4.0, "kinetic_energy_and_motion": "O 71%, Ni 29%; stretches Ni–O"}, {"frequency_cm-1": 548, "symmetry": "Eu", "allowed_in": "infrared", "gruneisen_parameter": 1.25, "slope_cm-1_per_GPa": 7.1, "kinetic_energy_and_motion": "O 89%; stretches Ni–O"}, {"frequency_cm-1": 558, "symmetry": "A2u", "allowed_in": "infrared", "gruneisen_parameter": 0.85, "slope_cm-1_per_GPa": 4.9, "kinetic_energy_and_motion": "O 76%, Ni 23%; stretches Ni–O"}, {"frequency_cm-1": 572, "symmetry": "Eg", "allowed_in": "Raman", "gruneisen_parameter": 0.5, "slope_cm-1_per_GPa": 3.0, "kinetic_energy_and_motion": "O 100%; stretches Ni–O"}, {"frequency_cm-1": 587, "symmetry": "A2u", "allowed_in": "infrared", "gruneisen_parameter": 0.39, "slope_cm-1_per_GPa": 2.4, "kinetic_energy_and_motion": "O 88%; stretches Ni–O"}, {"frequency_cm-1": 588, "symmetry": "A1g", "allowed_in": "Raman", "gruneisen_parameter": 0.62, "slope_cm-1_per_GPa": 3.8, "kinetic_energy_and_motion": "O 100%"}, {"frequency_cm-1": 599, "symmetry": "A1g", "allowed_in": "Raman", "gruneisen_parameter": 0.76, "slope_cm-1_per_GPa": 4.7, "kinetic_energy_and_motion": "O 100%; stretches Ni–O"}, {"frequency_cm-1": 614, "symmetry": "Eu", "allowed_in": "infrared", "gruneisen_parameter": 0.48, "slope_cm-1_per_GPa": 3.0, "kinetic_energy_and_motion": "O 63%, Ni 37%; stretches Ni–O"}, {"frequency_cm-1": 653, "symmetry": "A2u", "allowed_in": "infrared", "gruneisen_parameter": 0.4, "slope_cm-1_per_GPa": 2.7, "kinetic_energy_and_motion": "O 63%, Ni 37%; stretches Ni–O"}], "bulk_modulus_GPa": 97, "percent_change_of_axes_for_1_percent_of_volume": {"a": 0.22, "c": 0.56}}, "structure": {"cell": {"a": 5.667, "c": 17.92}, "sites": [["Sr", "3a", 0, 0, 0], ["Ni", "3b", 0, 0, 0.5], ["Ni", "9d", 0.5, 0, 0.5], ["O", "6c", 0, 0, 0.2198], ["O", "18h", 0.1562, 0.8438, 0.1114]], "relaxed_in": "r²SCAN+U (U = 2.4 eV on Ni)", "starting_structure": "a calculated one from the Materials Project"}, "ground_state": {"method": "r²SCAN+U", "program": "dft", "energy_above_hull_meV_per_atom": 38, "magnetic_order": "antiferromagnetic"}, "notes_on_the_results": {"notes": ["A separate calculation of its harmonic spectrum, by frozen waves, found no imaginary mode at its own wavevectors.", "The remaining notes are on the crystal's structure and ground state.", "Learned potentials relaxed some other structures of this formula and put them higher, and DFT didn't calculate them, so one may still be lower."]}, "run_times": {"this_property": ["r²SCAN+U relaxation in a fixed cell, 7 runs (26 atoms, 120 k-points, spin-polarised): from 40 s (2 steps) to 1.7 min (4 steps) on 16 vCPUs (AMD EPYC), summing to 7.3 min.", "r²SCAN+U finite-difference Γ-point phonons with their ground state, 3 runs (26 atoms, 120 k-points, spin-polarised): 1.7 to 2.0 h each on 16 vCPUs (AMD EPYC), summing to 5.6 h.", "Together these used 91 vCPU-hours."]}}